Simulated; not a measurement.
{"formula": "HfRh", "space_group": "Pm-3m", "property": "sound speeds, the Debye temperature, and rough estimates of the thermal conductivity", "method": {"name": "Christoffel's equation for sound, starting from the crystal as relaxed in r²SCAN", "program": "VASP 6.6.1", "run_in": "r²SCAN", "by_quantity": ["Debye temperature, longitudinal speed of sound, transverse speed of sound: r²SCAN, from the elastic constants"], "in_general": "The elastic constants, from strained cells in the ground state's own method, give the speeds and the Debye temperature. Cahill's model gives the conductivity of a glass, and Slack's formula a rough one for the crystal, with no scattering calculated and the anharmonicity guessed from Poisson's ratio. In our test on 51 measured crystals, with r²SCAN's elastic constants, Slack's was typically off by a factor of 2.6, either way. The ground state's own program gives the stresses. Our own scripts fit the elastic constants to them, and apply the published formulas."}, "values": {"longitudinal_sound_speed_of_a_polycrystal_in_km/s": 4.01, "shear_sound_speed_of_a_polycrystal_in_km/s": 1.21, "Debye_mean_of_the_sound_speeds_in_km/s": 1.2, "highest_sound_speed_in_any_direction_in_km/s": 4.42, "lowest_sound_speed_in_any_direction_in_km/s": 0.43, "acoustic_impedance_of_a_polycrystal_in_MRayl": 54.7, "Debye_temperature_from_the_elastic_constants_in_K": 138, "least_lattice_thermal_conductivity_at_300_K_by_Cahill's_model_in_W/(m_K)": 0.51, "lattice_thermal_conductivity_at_300_K_by_Slack's_formula_in_W/(m_K)": null}, "structure": {"cell": {"a": 3.249}, "sites": [["Hf", "1a", 0, 0, 0], ["Rh", "1b", 0.5, 0.5, 0.5]], "relaxed_in": "r²SCAN", "starting_structure": "a measured one from the Crystallography Open Database"}, "notes_on_the_results": {"notes": ["Sound, from the elastic constants by VASP's r²SCAN: in a polycrystal 4.01 km/s lengthwise and 1.21 in shear, from a bulk modulus of 193 GPa, a shear modulus of 20.0 GPa and a density of 13.63 g/cm³. Its acoustic impedance is 54.7 MRayl.", "The three waves' speeds in km/s are 3.79, 2.01 and 2.01 along a. Over all directions they range from 0.43 to 4.42.", "Debye temperature: 138 K, from a mean speed of 1.20 km/s, which is over the single crystal's directions and weights the slowest waves most.", "Cahill's model gives 0.51 W/(m K) at 300 K for the conductivity that its lattice would have as a glass, which is roughly the least that it could have.", "In r²SCAN it is a metal, whose electrons carry and scatter heat, so Slack's estimate is left out."]}, "run_times": {"this_calculation": ["The learned potential PET-OMat, finite-difference Hessian to precondition DFT's relaxation, 2 runs (2 atoms): 1 s each on 4 vCPUs (AMD EPYC).", "VASP, r²SCAN relaxation in a fixed cell for the elastic constants, 2 runs (2 atoms, 25×25×25 k-mesh, 1 step): 4.4 to 5.4 min each on 16 vCPUs.", "Together these used 2.6 vCPU-hours."]}}